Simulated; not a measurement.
{"material": "amorphous In₃₈Zn₃₄Hf₂₈ oxide", "nominal_atomic_percent": {"Hf": 11.34, "In": 15.38, "O": 59.51, "Zn": 13.77}, "how_its_cells_were_made": "The learned potential PET-MAD-S 1.6 cooled 6 melts of about 102 atoms (starting temperature 3800 to 4400 K) at 85 to 250 K/ps, with its pressure corrected to DFT's, to 45% of their starting temperature, and then to 300 K in a few ps. VASP, in r²SCAN+rVV10 without spin, then relaxed each glass's atoms and volume at 0 K. Springs kept the hot anions from pairing. So fast a quench leaves more disorder than a real glass has, and the composition may really crystallise or unmix.", "cells": 6, "density": {"method": "The volume that VASP's r²SCAN+rVV10 gave after the learned potential's quench.", "known_error": "It was 4% from the measured density (root mean square) in 45 oxide glasses and dense films.", "g_per_cm3": 7.39}, "thermal_conductivity": {"method": "Calculated by the harmonic theory of Allen and Feldman, in r²SCAN+rVV10 without spin, by our plane-wave PAW DFT code. That relaxed each cell's atoms again at its volume, to 0.003 eV/Å, and found its force constants by perturbation theory, at 500 eV and Γ. They were interpolated to 4×4×4 wavevectors, with the long-ranged forces of the Born charges. A mode's diffusivity sums its couplings to the others by the heat flux, and we gave that sum's delta function a Gaussian's standard deviation of 0.93 to 1 meV, which is four spacings of the lower half of the modes. The modes have Bose–Einstein statistics, and the structure is frozen at every temperature. Anharmonicity, the long free paths of sound waves, any electrons' heat and a film's interfaces are left out.", "known_error": "It usually reads low, and it failed its check on films. For about 55 bulk oxide glasses at room temperature, it gave a median 0.8 of the measured value, and 0.65 to 1.1 for eight in ten. About a quarter of those were measured as diffusivities, which we multiplied by our own heat capacities. For 19 oxide and nitride films the median was 0.8 too, but that range was 0.5 to 1.6, and it predicted the changes between one laboratory's films no better than assuming none. In–Zn and In–Ga–Zn oxides read 0.45 to 0.75, and no oxide of Hf or Zr could be checked. Other temperatures are nearly unchecked, and the cold values can be much lower still, as Si₃N₄'s was at 100 K.", "numerical_tests": "In tests on three to fourteen oxide cells each, other k-points, a higher cutoff or HSE06 moved the value at 300 K by under 2%. Twice the atoms moved Al₂O₃'s by 2%, and SiO₂'s by −1 ± 8%. VASP's force constants, with our own sum, agreed within 3% in two cells.", "at_300_k_w_per_m_k": 0.802, "its_standard_error_over_the_cells": 0.02, "by_cell_at_300_k_w_per_m_k": {"1": 0.768, "2": 0.788, "3": 0.792, "4": 0.776, "5": 0.876, "6": 0.81}, "thermal_diffusivity_at_300_k_mm2_per_s": 0.309, "by_temperature_w_per_m_k": {"100 K": 0.436, "150 K": 0.58, "200 K": 0.682, "250 K": 0.753, "300 K": 0.802, "400 K": 0.861, "500 K": 0.893, "600 K": 0.912}}, "minimum_thermal_conductivity": {"method": "Cahill and Pohl's formula, for comparison, with the speeds of sound from Voigt's averages of VASP's r²SCAN+rVV10 elastic constants. For those a learned potential proposed how the ions follow a strain.", "known_error": "For about 75 oxides and nitrides, the value at 300 K was a median 1.0 times the measured one, and 0.7 to 1.6 for eight in ten. Such cells' Young's moduli average about a fifth under the measured ones, so the speeds are probably a tenth low.", "longitudinal_and_transverse_speeds_km_per_s": [4.7, 2.36], "at_300_k_w_per_m_k": 0.87, "at_high_temperature_w_per_m_k": 0.96}, "thermodynamics": {"method": "Our harmonic sums over the same r²SCAN+rVV10 modes of our DFT code, at constant volume.", "known_error": "They weren't checked against measurements. They leave out anharmonicity, expansion, the glass transition and the configurational entropy.", "heat_capacity_j_per_g_k": {"100 K": 0.162, "150 K": 0.232, "200 K": 0.285, "250 K": 0.323, "300 K": 0.35, "400 K": 0.384, "500 K": 0.403, "600 K": 0.414}, "vibrational_entropy_at_300_k_j_per_k_and_mole_of_atoms": 22.6, "zero_point_energy_mev_per_atom": 60.7}, "vibrations": {"method": "Our sums over the same harmonic r²SCAN+rVV10 modes and Allen–Feldman diffusivities of our DFT code, with the cells pooled. A participation ratio is 1 where all atoms share a mode's energy equally.", "known_error": "They weren't checked against measurements. In four cells of various glasses, VASP's wavenumbers agreed within about 5 cm⁻¹ (root mean square). So small a cell describes the lowest band poorly, and overstates a localised mode's participation ratio.", "columns": ["per cent of the modes", "their mean diffusivity in mm²/s", "per cent of the conductivity at 300 K", "their mean participation ratio at Γ", "per cent of the infrared intensity at Γ, by the Born charges of every cell"], "by_wavenumber_per_cm": {"0 to 50": [2.2, 0.711, 6.4, 0.16, 0.3], "50 to 100": [10.4, 0.413, 17.3, 0.27, 1.2], "100 to 150": [12.3, 0.368, 17.9, 0.31, 2.0], "150 to 200": [9.8, 0.347, 13.1, 0.36, 4.0], "200 to 250": [8.9, 0.256, 8.4, 0.36, 6.5], "250 to 300": [6.7, 0.207, 4.9, 0.32, 11.1], "300 to 350": [6.5, 0.236, 5.2, 0.29, 13.6], "350 to 400": [6.7, 0.274, 5.8, 0.26, 17.6], "400 to 450": [6.7, 0.291, 5.7, 0.28, 13.9], "450 to 500": [6.8, 0.272, 4.9, 0.28, 10.3], "500 to 550": [6.4, 0.26, 4.1, 0.27, 6.8], "550 to 600": [5.8, 0.24, 3.1, 0.24, 5.1], "600 to 650": [4.7, 0.208, 2.0, 0.19, 3.3], "650 to 700": [2.8, 0.167, 0.9, 0.15, 1.9], "700 to 750": [2.2, 0.083, 0.3, 0.09, 1.4], "750 to 800": [1.0, 0.034, 0.0, 0.05, 0.8], "800 to 850": [0.2, 0.027, 0.0, 0.03, 0.3]}}, "dielectric_response": {"method": "Perturbation theory in r²SCAN+rVV10 by our DFT code, on a shifted 2×2×2 mesh, with the ions' part from the harmonic modes at Γ. One soft mode can dominate that part in a cell, so these are medians over every cell.", "known_error": "These weren't themselves checked against measurements. In 356 oxide cells both constants were a median 2% above those of a method in VASP, whose static constant erred by about 25% against measured oxides. That one was 1.6 to 1.8 times too high for five of nine films with much La or Zr, and only 0.4 to 0.6 of the four highest measured constants, those of Nb₂O₅, SrTa₂O₆, LaLuO₃ and a bismuth borate.", "electronic_dielectric_constant": 4.3, "static_dielectric_constant": 17.8, "mean_born_charges_e": {"Hf": 4.87, "In": 3.31, "O": -2.29, "Zn": 2.17}}, "notes_on_the_results": {"remarks": ["1 of the 6 melts showed Bragg peaks at first, and ended amorphous only when cooled again, faster."]}, "run_times": ["r²SCAN+rVV10 relaxation, perturbation theory with a field and Allen–Feldman sums in our DFT code, 6 runs (96 to 104 atoms): 647 to 867 s each on 16 vCPUs (AMD EPYC)."]}